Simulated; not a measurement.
{"formula": "Ag2InGaTe4", "space_group": "I-4", "property": "band gap under pressure", "method": {"name": "r²SCAN+rVV10, from cells of slightly less and more volume with the shape and atoms relaxed, at 0 K", "program": "dft", "known_error": "In our tests of r²SCAN on nine mostly stiff crystals without moments, the gap's dE/d ln V was on average 1.0 eV from the measured one and its dE/dP 7 meV per GPa, though a soft crystal's error per GPa can be many times that."}, "notes": ["The slopes leave out spin–orbit coupling, which can change them.", "The remaining notes are on the crystal's structure and ground state.", "r²SCAN+rVV10 puts Cu's and Ag's filled d levels too high, so such a compound's gap is typically 0.6 to 1.1 eV too narrow, and can close.", "With spin–orbit coupling a gap in r²SCAN+rVV10 is usually too narrow, so it needn't be nearer the real one than the gap without."], "values": {"gap_slope_with_pressure_meV_per_GPa": 64.0, "gap_slope_with_log_volume_eV": -3.0, "least_direct_gap_slope_with_log_volume_eV": -3.0, "hydrostatic_bulk_modulus_GPa": 46.9}, "structure": {"cell": {"a": 6.4, "c": 12.415}, "sites": [["Ag", "2a", 0, 0, 0], ["Ag", "2c", 0, 0.5, 0.25], ["In", "2b", 0, 0, 0.5], ["Ga", "2d", 0, 0.5, 0.75], ["Te", "8g", 0.2373, 0.2573, 0.8697]], "relaxed_in": "r²SCAN+rVV10", "starting_structure": "a calculated one from the Materials Project"}, "ground_state": {"method": "r²SCAN+rVV10", "program": "dft", "energy_above_hull_meV_per_atom": 2, "band_gap_eV": 0.68, "band_gap_with_spin_orbit_eV": 0.5, "magnetic_order": "none"}, "notes_on_the_results": {"notes": ["With 2% less and more volume (steps of 0.02 in ln V), and the shape and atoms relaxed, the pressure changes by +0.99 and −0.89 GPa, which is a bulk modulus of 46.9 GPa. Each 1% of volume changes a by 0.33% and c by 0.34%.", "The r²SCAN+rVV10 gap changes by +62 meV when squeezed and by −59 meV when stretched, so dE/d ln V is −3.00 eV and dE/dP is 64.0 meV per GPa.", "The gap stays direct, so the least direct gap has nearly the same slope."]}, "run_times": {"this_property": ["r²SCAN+rVV10 relaxation in a fixed cell, 5 runs (8 atoms, 144 k-points): from 25 s (1 step) to 33 s (3 steps) on 16 vCPUs (AMD EPYC), summing to 2.4 min.", "r²SCAN+rVV10 single point with band energies, 3 runs (8 atoms, 5×5×5 k-mesh, bands at 37 k-points): 27 to 28 s each on 4 vCPUs (AMD EPYC), summing to 82 s.", "Together these used 43 vCPU-minutes."]}}